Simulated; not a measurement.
{"formula": "AgGeTaO5", "space_group": "C2/c", "property": "surface energy and band edges", "of": {"face": "(1 1 -1)", "terminations": ["O, with Ta at 0.94 Å beneath it as cut", "Ag, with O at 0.72 Å beneath it as cut"]}, "method": {"name": "r²SCAN on a slab", "program": "dft"}, "notes": ["The cut isn't flat, but goes round some atoms.", "The cut breaks 11.9 Ag–O (2.39 to 2.74 Å) and 7.2 Ta–O (1.95 to 2.01 Å) bonds per nm², for the two new faces together.", "The slab's two sides differ, so its energy and stress are their means, and any pair of numbers is in the order of the terminations.", "The slab is bare and stoichiometric. A learned potential (PET-OMat) chose its cut.", "The values leave out spin–orbit coupling.", "The remaining notes are on the crystal's structure and ground state.", "r²SCAN puts Cu's and Ag's filled d levels too high, so such a compound's gap is typically 0.8 to 1.5 eV too narrow, and can close."], "caution": "Some of these results are doubtful; see the notes after them.", "values": {"mean_surface_energy_J_per_m2": null, "ionisation_energy_eV": null, "electron_affinity_eV": null}, "structure": {"cell": {"a": 6.909, "b": 9.01, "c": 7.466, "beta": 115.14}, "sites": [["Ag", "4e", 0, 0.3285, 0.25], ["Ge", "4e", 0, 0.6841, 0.25], ["Ta", "4a", 0, 0, 0], ["O", "4e", 0, 0.0629, 0.25], ["O", "8f", 0.0953, 0.2036, 0.6129], ["O", "8f", 0.199, 0.4345, 0.9091]], "relaxed_in": "r²SCAN", "starting_structure": "a calculated one from the Open Quantum Materials Database", "slab": {"atoms": 64, "thickness_A": 20.1, "surface_cell": {"a": 5.68, "b": 7.72, "gamma": 72.9}}}, "ground_state": {"method": "r²SCAN", "program": "dft", "energy_above_hull_meV_per_atom": 9, "magnetic_order": "none"}, "notes_on_the_results": {"notes": ["As cut, the slab has an electric field inside, from a polar cut or from charge that passes between its sides, and it wasn't relaxed. Another termination of this face needn't have one. Such a field tilts a slab's levels, and makes its energy depend on its thickness. So its figures are unreliable, and none is given as a value."], "on_the_method": {"known_error": "None applies, since it gives no value."}}, "run_times": {"this_property": ["The learned potential PET-OMat, first guess at the structure, which DFT may not use (16 atoms): 11 s on 4 vCPUs (AMD EPYC).", "The learned potential PET-OMat, screening and relaxations of candidate slabs, 3 runs (at most 128 atoms): from 3.6 min (1 face) to 19 min (15 faces) on 16 vCPUs (AMD EPYC), summing to 28 min.", "r²SCAN relaxation in a fixed cell, 8 runs (cell with vacuum): from 26 s (48 atoms, 9 k-points, 8 steps) to 3.6 min (96 atoms, 20 k-points, 5 steps) on 16 vCPUs (AMD EPYC), summing to 10 min.", "r²SCAN single point, 16 runs: from 8 s (32 atoms, 30 k-points) to 5.6 min (128 atoms, 35 k-points, cell with vacuum) on 16 vCPUs (AMD EPYC), summing to 19 min.", "r²SCAN single point, 3 runs: from 14 s (16 atoms, 60 k-points) to 21 s (32 atoms, 36 k-points) on 4 vCPUs (AMD EPYC), summing to 50 s.", "r²SCAN single point with band energies, 3 runs (cell with vacuum): from 53 s to 2.1 min (both of those: 64 atoms, 12 k-points, bands at 29 k-points) on 16 vCPUs, summing to 4.8 min.", "r²SCAN single point with band energies, 2 runs (16 atoms, 45 k-points, bands at 1 k-point): 9 to 11 s each on 4 vCPUs (AMD EPYC).", "HSE06 single point with band energies (16 atoms, 45 k-points, bands at 2 k-points): 15 s on 16 vCPUs (AMD EPYC).", "HSE06 single point, 2 runs (cell with vacuum): 67 s (48 atoms, 6 k-points) and 78 s (64 atoms, 4 k-points) on 16 vCPUs (AMD EPYC).", "Together these used 17 vCPU-hours.", "These runs were for 5 cuts of its faces together."]}}